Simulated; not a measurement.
{"formula": "Ti2CrRh", "space_group": "P4/mmm", "property": "orbital make-up of the electronic states", "method": {"name": "r²SCAN, with Löwdin's projections of the states", "program": "our DFT code", "known_error": "In our tests on 61 crystals, our DFT code and VASP agreed within 0.05 eV on a centre and 1 point on a share nine times in ten, but another choice of orbitals often changes a share by 10 to 60% of itself, and typically moves a centre by 0.1 eV, or by 0.3 for an early metal's d and 0.7 for a metal's p."}, "notes": ["Our DFT code projects the states on free atoms' orbitals, made orthogonal by Löwdin's method, and our own script averages over energy, so counts and shares are approximate.", "A shell's centre is the mean energy of the middle 80% of its filled states, over all its element's atoms, and its marks are the means around their 10% and 90% points. Its count includes its share of the bonds, so a formally empty shell has one too.", "Energies are from the Fermi level, and states are counted down to −12 eV, or −17 for Ti 3d and Cr 3d. A shell may have gaps between its marks, so its centre is a mean and needn't be a level. Weight in a distant band can pull a mark far out, and the centre too.", "Densities of states are of both spins, and are converged to about 5%, except beside narrow peaks and in dips. Those at the Fermi level are averaged over about 0.1 eV, so beside a steep edge they take in its tail.", "The rest of the states lies in shells that aren't named, such as most elements' outer s, or in no orbital, as between the atoms. Most metals' empty p shells aren't projected on, so their neighbours' counts and shares take in part of that weight.", "The remaining notes are on the crystal's structure and ground state.", "r²SCAN puts the magnetic metals Cr, Fe and Co too low in energy beside many of their compounds, so one that has been made can seem unstable, most of all where that element is among its competing phases.", "r²SCAN can give a metal moments that are too large, or that the real one lacks, and can choose the wrong order."], "caution": "The crystal's structure or ground state is in some doubt; see the notes after the results.", "structure": {"cell": {"a": 4.362, "c": 3.029}, "sites": [["Ti", "2e", 0, 0.5, 0.5], ["Cr", "1a", 0, 0, 0], ["Rh", "1c", 0.5, 0.5, 0]], "relaxed_in": "r²SCAN", "starting_structure": "a calculated one from the Alexandria database"}, "values": {"filled_shells": {"Ti 3d": {"electrons_per_atom": 2.8, "centre_eV": -2.08, "lower_mark_eV": -4.3, "upper_mark_eV": -0.4}, "Cr 3d": {"electrons_per_atom": 5.2, "centre_eV": -1.63, "lower_mark_eV": -3.4, "upper_mark_eV": -0.5}, "Rh 4d": {"electrons_per_atom": 8.3, "centre_eV": -3.65, "lower_mark_eV": -4.7, "upper_mark_eV": -2.2}}, "states_at_the_fermi_level_per_eV_per_atom": 0.56, "mean_states_per_eV_per_atom_in_ranges_from_the_fermi_level": {"−1.5 to 0 eV": 0.98, "−0.3 to 0 eV": 0.72, "0 to 0.3 eV": 0.59, "0 to 1.5 eV": 1.11}, "shares_at_the_fermi_level_percent": {"Ti 3d": 44, "Cr 3d": 33, "Rh 4d": 9, "the rest": 15}, "states_at_the_fermi_level_per_eV_per_atom_of_its_element": {"Ti 3d": 0.49, "Cr 3d": 0.73, "Rh 4d": 0.19}}, "ground_state": {"method": "r²SCAN", "program": "our DFT code", "energy_above_hull_meV_per_atom": 65, "magnetic_order": "ferromagnetic"}, "notes_on_the_results": {"notes": ["Within 1.5 eV of the Fermi level the density of states, per eV and atom and averaged over about 0.1 eV, is highest (1.69) at +1.40 eV. Within 1.5 eV of the Fermi level it is lowest (0.56) at the Fermi level.", "The remaining notes are on the crystal's structure and ground state.", "Another structure of this formula, one from OQMD in space group P4/mmm too but with its atoms arranged differently, lies 34 meV per atom below the crystal."]}, "run_times": {"this_property": ["Our DFT code, r²SCAN single point with density of states (4 atoms, 768 k-points, 4,950-point k-mesh for the density of states, spin-polarised): 81 s on 4 vCPUs (Intel Xeon)."]}}